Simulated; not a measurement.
{"formula": "Zr6Co7Al16", "space_group": "Fm-3m", "property": "thermal expansion", "method": {"name": "the quasi-harmonic approximation to first order (Grüneisen's relation), by finite displacements in r²SCAN", "program": "The DFT code for the forces and stresses, with our own scripts for the phonons and their sums", "known_error": "In our test of r²SCAN on 24 metals, mostly elements, the mean coefficient near 300 K was typically 10% from the measured one, and nine in ten were within 27%."}, "notes": ["The phonons are frozen waves at 2 special wavevectors, in supercells of up to 58 atoms, with the crystal pulled and pushed by up to 0.8%.", "The modes and the stiffness are kept as at 0 K, so above 300 K a real crystal's coefficient usually rises further than these do.", "The full quasi-harmonic approximation, which lets the crystal soften as it swells and here, as a simplification, takes each frequency as a straight line in the strain, is no surer than the first order.", "The listed modes are at the volume of 0 K, and their Grüneisen parameters are for pressure from all sides. A single mode's is less sure than a group's, above all at a low frequency.", "Left out are defects, melting and other changes of phase, and any anharmonicity beyond the modes' shift with strain.", "The spins are held in their order of 0 K at every temperature, so the change of volume as that order is lost, as in Invar, is left out too, as is their heat capacity.", "In our test of r²SCAN on magnetic metals, the mean coefficient was 1% too high for Fe, 18% too high for Co, 19% too low for Ni (against values from memory), and 2.4 times the measured one for Cr, which is near its Néel point.", "A mean coefficient is over the directions, and at one temperature unless a range is named. The bulk moduli are Reuss's bound. Those at 0 and 300 K are the static lattice's at those temperatures' volumes, so they have only the softening that comes from swelling. The modes are grouped by frequency, and their Grüneisen parameters are weighted by heat capacity. Those, the thermal pressures and any compliances are at the volume of 0 K with zero-point motion, and the mean coefficient is the thermal pressure over three times the modulus there.", "The remaining notes are on the crystal's structure and ground state.", "r²SCAN puts the magnetic metals Cr, Fe and Co too low in energy beside many of their compounds, so one that has been made can seem unstable, most of all where that element is among its competing phases.", "r²SCAN can give a metal moments that are too large, or that the real one lacks, and can choose the wrong order."], "structure": {"cell": {"a": 12.005}, "sites": [["Zr", "24e", 0.3009, 0, 0], ["Co", "4a", 0, 0, 0], ["Co", "24d", 0, 0.25, 0.25], ["Al", "32f", 0.1184, 0.1184, 0.1184], ["Al", "32f", 0.3332, 0.3332, 0.3332]], "relaxed_in": "r²SCAN", "starting_structure": "a calculated one from the Materials Project"}, "values": {"mean_linear_expansion_at_300_K_1e-6_per_K": 8.5, "mean_linear_expansion_by_temperature_1e-6_per_K": {"100 K": 4.0, "200 K": 7.3, "300 K": 8.5, "400 K": 8.9, "500 K": 9.1, "700 K": 9.3, "1000 K": 9.3, "1300 K": 9.3}, "mean_linear_expansion_from_300_to_1000_K_1e-6_per_K": 9.2, "fully_quasi_harmonic_expansion_at_300_K_1e-6_per_K": 8.7, "electrons_part_of_expansion_1e-6_per_K": -0.1, "mean_gruneisen_parameter_at_300_K": 1.38, "mean_frequency_by_third_of_the_modes_cm-1": {"lowest": 140, "middle": 245, "highest": 345}, "gruneisen_parameter_by_third_of_the_modes": {"lowest": 1.3, "middle": 1.4, "highest": 1.5}, "part_of_mean_expansion_by_third_of_the_modes_1e-6_per_K": {"lowest": 2.9, "middle": 2.9, "highest": 2.8}, "thermal_pressure_at_300_K_MPa_per_K": 3.4, "zero_point_swelling_percent_of_volume": 0.52, "volume_at_300_K_Å3_per_atom": 15.06, "density_at_300_K_g_per_cm3": 5.29, "static_bulk_modulus_GPa": 137, "bulk_modulus_at_0_K_GPa": 135, "bulk_modulus_at_300_K_GPa": 132, "heat_capacity_at_constant_pressure_at_300_K_J_per_K_mol_atoms": 22.6, "specific_heat_at_300_K_J_per_g_K": 0.472, "electrons_part_of_heat_capacity_J_per_K_mol_atoms": 0.4, "calculated_wavevectors": [{"at": "L", "percent_of_zone": 50.0, "modes_as_cm-1_and_gruneisen_parameter": [[85, 0.9], [85, 0.9], [89, 1.0], [89, 1.0], [121, 0.7], [125, 1.1], [125, 1.1], [126, 1.2], [126, 1.2], [128, 1.2], [129, 1.6], [129, 1.6], [140, 1.3], [142, 1.5], [142, 1.5], [145, 1.7], [147, 1.6], [147, 1.6], [156, 1.7], [156, 1.7], [161, 1.3], [161, 1.3], [164, 1.4], [164, 1.4], [166, 1.2], [169, 1.5], [172, 1.31], [174, 1.58], [177, 1.35], [187, 1.36], [187, 1.36], [194, 1.7], [194, 1.7], [211, 1.24], [211, 1.24], [218, 1.35], [223, 1.28], [223, 1.28], [223, 1.32], [241, 1.27], [241, 1.27], [242, 1.45], [243, 1.36], [243, 1.36], [256, 1.46], [256, 1.46], [262, 1.49], [262, 1.49], [267, 1.52], [272, 1.43], [274, 1.45], [277, 1.52], [279, 1.45], [285, 1.72], [285, 1.72], [290, 1.6], [290, 1.6], [290, 1.4], [290, 1.4], [295, 1.39], [297, 1.66], [297, 1.66], [303, 1.38], [303, 1.38], [304, 1.47], [305, 1.36], [305, 1.36], [307, 1.69], [309, 1.64], [349, 1.44], [349, 1.44], [350, 1.43], [350, 1.43], [356, 1.41], [356, 1.44], [361, 1.43], [363, 1.54], [368, 1.49], [368, 1.49], [369, 1.52], [369, 1.52], [391, 1.53], [392, 1.54], [392, 1.54], [396, 1.59], [396, 1.59], [399, 1.61]]}, {"at": "X", "percent_of_zone": 50.0, "modes_as_cm-1_and_gruneisen_parameter": [[84, 0.7], [108, 1.0], [108, 1.0], [113, 0.6], [118, 0.8], [121, 1.6], [121, 1.6], [122, 1.4], [122, 1.4], [127, 1.1], [127, 1.1], [131, 0.8], [134, 1.6], [134, 1.6], [145, 1.5], [146, 1.5], [151, 1.4], [152, 1.1], [154, 1.5], [154, 1.5], [158, 1.5], [160, 1.4], [160, 1.5], [160, 1.5], [165, 1.4], [165, 1.4], [168, 1.3], [173, 1.63], [179, 1.59], [179, 1.59], [186, 1.46], [187, 1.09], [197, 1.55], [197, 1.55], [212, 1.29], [220, 1.26], [220, 1.26], [223, 1.24], [234, 1.31], [237, 1.45], [239, 1.34], [245, 1.28], [251, 1.39], [251, 1.39], [255, 1.45], [260, 1.49], [265, 1.51], [265, 1.51], [266, 1.5], [266, 1.5], [266, 1.19], [267, 1.56], [273, 1.51], [282, 1.33], [282, 1.33], [292, 1.19], [293, 1.62], [293, 1.62], [293, 1.6], [295, 1.69], [296, 1.82], [300, 1.6], [300, 1.6], [302, 1.28], [302, 1.28], [306, 1.53], [306, 1.53], [309, 1.68], [313, 1.54], [337, 1.35], [350, 1.4], [350, 1.4], [352, 1.43], [352, 1.43], [354, 1.41], [356, 1.46], [364, 1.5], [368, 1.51], [370, 1.53], [372, 1.53], [378, 1.53], [388, 1.52], [395, 1.57], [395, 1.57], [395, 1.54], [395, 1.54], [398, 1.63]]}]}, "ground_state": {"method": "r²SCAN", "program": "dft", "energy_above_hull_meV_per_atom": 4, "magnetic_order": "ferrimagnetic"}, "notes_on_the_results": {"notes": ["As a check, a set that samples the zone more coarsely (one special wavevector, in a supercell of 58 atoms) gives a mean coefficient of 8.4 × 10⁻⁶/K and a mean Grüneisen parameter of 1.37, both at 300 K. Both sets were chosen by the learned potential PET-OMat, which gives 11.4 × 10⁻⁶/K for the mean coefficient at 300 K, on a structure that the potential relaxed and DFT didn't.", "In the coarser set of wavevectors, the Grüneisen parameters of the groups of modes differ by up to 0.02, and their mean frequencies by up to 1%.", "No mode at these wavevectors has a negative Grüneisen parameter.", "In DFT the crystal has no imaginary mode at the wavevectors that were calculated for these numbers, near the volume that zero-point motion gives it. The electrons are smeared by 0.25 eV, which can hide an instability that comes from states near the Fermi level. The crystal is stable throughout the zone in the learned potential PET-OMat, on a structure that the potential relaxed and DFT didn't.", "A separate calculation of its harmonic spectrum, by frozen waves, found no imaginary mode at its own wavevectors."]}, "run_times": {"this_property": ["The learned potential PET-OMat, relaxation, and quasi-harmonic phonons in supercells (29-atom unit cell): 3.5 min on 4 vCPUs (AMD EPYC).", "r²SCAN single point, 50 runs (spin-polarised): from 14 s (29 atoms, 5×5×5 k-mesh) to 3.5 min (58 atoms, 32 k-points) on 16 vCPUs, summing to 90 min.", "Together these used 24 vCPU-hours."]}}